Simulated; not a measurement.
{"formula": "MgPa2O6", "space_group": "Pnnm", "property": "refractive index and optical absorption", "method": {"name": "r²SCAN by independent particles, moved to HSE06's gap, without excitons, local fields, phonons or spin–orbit coupling", "program": "dft", "known_error": "In our tests on 54 crystals with direct gaps over 1.2 eV, it missed the refractive index measured below the gap by 3% on average, while Abbe numbers were about a quarter too high, and absorption near the edge was often only half the measured."}, "notes": ["If p, d or f levels of Pa form a band edge, spin–orbit coupling mixes them, which can brighten a weak or forbidden transition, though not one that parity forbids, and can shrink the spread between polarisations. r²SCAN misplaces the f levels of Pa, so the transitions from or to them are unreliable.", "The onsets share the error of HSE06's gap. In our three tests on gaps that end in an empty f level, HSE06 without spin–orbit coupling lay 0 to 1.1 eV above the measured optical gap.", "Coordinates of k are in the reciprocal axes of the conventional cell.", "The remaining notes are on the crystal's structure and ground state.", "Few compounds of Pa have been made, so a missing competing phase is likelier than usual.", "Where empty 5f levels set the gap, that in r²SCAN can be far narrower than a hybrid functional's, and we haven't tested it against measurement.", "With spin–orbit coupling a gap in r²SCAN is usually too narrow, so it needn't be nearer the real one than the gap without."], "caution": "Some of these results are doubtful; see the notes after them.", "values": {"refractive_index_at_long_wavelengths": 1.96, "electronic_permittivity": 3.86, "refractive_index_at_589_nm": 2.01, "refractive_index_at_589_nm_by_polarisation": {"along a": 1.97, "along b": 2.03, "along c": 2.02}, "birefringence_at_long_wavelengths": 0.055, "birefringence_at_589_nm": 0.058, "abbe_number": 33, "onset_of_direct_absorption_at_1_per_μm_eV": 4.98, "onset_above_band_gap_eV": 0.27, "onset_of_direct_absorption_at_10_per_μm_eV": 5.31, "direct_absorption_at_589_nm_per_μm": 0, "efficiency_of_an_ideal_solar_cell_0.5_μm_thick_by_direct_absorption_percent": 0.0}, "structure": {"cell": {"a": 5.289, "b": 5.574, "c": 9.145}, "sites": [["Mg", "2a", 0, 0, 0], ["Pa", "4f", 0, 0.5, 0.1923], ["O", "4g", 0.1724, 0.3316, 0], ["O", "8h", 0.2181, 0.8368, 0.1687]], "relaxed_in": "r²SCAN", "starting_structure": "a calculated one from the Alexandria database"}, "ground_state": {"method": "r²SCAN", "program": "dft", "energy_above_hull_meV_per_atom": 78, "magnetic_order": "none"}, "notes_on_the_results": {"notes": ["Every transition is moved up by 1.45 eV, which makes the least direct gap 4.72 eV, as in HSE06. That is also its band gap, to within 0.02 eV.", "The transition across r²SCAN's least direct gap, at a point near k = (0, 0, 0.11), is forbidden or nearly so: its Kane energy 2|p|²/m is under 0.01 eV. The first transition at that point whose mean Kane energy is 1 eV or more lies 2.01 eV higher.", "Some polarisation reaches 1 per μm at 4.95 eV, and at 5.10 eV all of them do, a spread of 0.14 eV. By axis, it is first reached at 5.05 eV along a, 4.95 eV along b and 5.10 eV along c.", "Up to 12 eV, the mean ε₂, smoothed by 0.1 eV, has peaks of 4.2 at 6.8 eV, 3.5 at 7.9 eV, 3.6 at 9.2 eV and 4.4 at 10.3 eV.", "Spin–orbit coupling, which is left out, narrows the least direct gap by 0.28 eV, and may move the onsets by as much.", "The remaining notes are on the crystal's structure and ground state.", "The crystal lies 78 meV per atom above another structure of this formula, one from our own calculations in space group C2/c."]}, "run_times": {"this_property": ["HSE06 single point with band energies (18 atoms, 18 k-points, bands at 9 k-points): 2.7 min on 16 vCPUs (Intel Xeon).", "r²SCAN single point with independent-particle optics (18 atoms, 72 k-points, 36-point k-mesh for the optics, 177 bands, k·p interpolation between the k-points): 97 s on 4 vCPUs (Intel Xeon).", "r²SCAN single point with independent-particle optics (18 atoms, 72 k-points, 1 k-point for the optics, 78 empty bands): 40 s on 4 vCPUs (Intel Xeon).", "Together these used 53 vCPU-minutes."]}}